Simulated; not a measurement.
{"formula": "Cs2AgAuCl6", "space_group": "Fm-3m", "property": "optical response and colour of a metal", "method": {"name": "r²SCAN+rVV10", "program": "dft", "known_error": "In our tests on 21 metals, its reflectance near 633 nm missed the measured one by 4 percentage points in the median, but by 19 to 28 in copper, TiN and AuAl₂, and in an earlier test by 38 in VN."}, "notes": ["The spectrum is that of independent particles, without local fields or spin–orbit coupling. The free electrons' damping isn't calculated, but taken as 0.1 eV. The transitions between bands are smeared by 0.1 eV, and their lifetimes, which would smooth peaks and dips, are left out.", "A reflectance is a flat surface's at normal incidence, and the colour is that of its mirror reflection in daylight. They and ε are means over polarisations. The film is free-standing and has that mean ε, and the sunlight is AM1.5G. The sphere is far smaller than the wavelength, and a value for a range is a mean over photon energy. The dip is the lowest clear local minimum from 390 to 750 nm, and its place is only rough.", "The lowest plasmon is taken as the first energy at which ε₁ rises through zero with an ε₂ under 2, or under 5 if that zero is sharp. The strongest peak of energy loss can lie far higher.", "The remaining notes are on the crystal's structure and ground state.", "A real form can lie above another if it is made at high pressure or temperature. DFT can also misrank two forms, as r²SCAN puts rutile above anatase, and hcp Co above bcc."], "caution": "The crystal's structure or ground state is in some doubt; see the notes after the results.", "structure": {"cell": {"a": 10.216}, "sites": [["Cs", "8c", 0.25, 0.25, 0.25], ["Ag", "4a", 0, 0, 0], ["Au", "4b", 0.5, 0.5, 0.5], ["Cl", "24e", 0.2526, 0, 0]], "relaxed_in": "r²SCAN+rVV10", "starting_structure": "a calculated one from the Materials Project"}, "values": {"unscreened_plasma_energy_of_free_electrons_eV": 2.92, "lowest_plasmon_eV": 2.08, "interband_onset_eV": null, "width_of_clear_window_above_plasmon_eV": 0.0, "reflectance_percent": {"450 nm": 4, "550 nm": 9, "633 nm": 22, "650 nm": 24}, "permittivity_at_633_nm": {"ε1": -0.24, "ε2": 1.6}, "dip_in_reflectance": {"wavelength_nm": 410, "reflectance_percent": 2}, "interband_ε2": {"0.5 eV": 17, "0.75 eV": 3.8, "1 eV": 1.1, "1.25 eV": 2.6, "1.5 eV": 2.0, "2 eV": 1.4, "3 eV": 0.47, "5 eV": 1.8}, "plasmonic_quality_−ε1/ε2_at_633_nm": 0.15, "colour_CIELAB": {"L*": 40, "a*": 18, "b*": 31, "C*": 36}, "sunlight_absorbed_by_an_opaque_piece_percent": 59, "daylight_through_a_10_nm_film_percent": 88, "absorption_of_a_small_sphere_in_water_um2_per_um3": {"400 to 700 nm": 15, "700 to 1350 nm": 39}, "mean_interband_ε2_from_800_to_2500_nm": 4.1}, "ground_state": {"method": "r²SCAN+rVV10", "program": "dft", "energy_above_hull_meV_per_atom": 32, "magnetic_order": "none"}, "notes_on_the_results": {"notes": ["With the transitions between bands, the lowest plasmon lies at 2.08 eV, where the mean ε₁ rises through zero and ε₂, with the free electrons' part, is 1.4.", "Up to 8 eV, the mean ε₂ of the transitions between bands has local peaks of 2.5 at 1.3 eV and 2.0 at 4.6 eV. It is already over 1 at 0.3 eV, the lowest energy that is looked at, so no onset is given. But it falls under 1 higher up. Counting only energies below 5 eV, it stays there longest from 2.37 eV, and that stretch ends at 4.19 eV. It is over 1 at the plasmon, so no clear window, in which it would stay under 1, opens there.", "Between 0.5 and 5 eV, a small sphere of it in water absorbs with its most prominent peak at 1.47 eV, where its cross-section for each volume is 60 μm² per μm³ and ε is −2.7 + 2.3i. The sphere's plasmon needs ε₁ near −3.5 and a small ε₂.", "The remaining notes are on the crystal's structure and ground state.", "The crystal lies 32 meV per atom above another structure of this formula, a measured one (COD 1010202) in space group I4/mmm.", "In our runs, under 1% of the halogen-rich crystals that began from a measured structure were metals without moments. So the real crystal may distort, split its valences or take moments, and have a gap, though HSE06 seldom opened one in such a metal's own structure."]}, "run_times": {"this_property": ["r²SCAN+rVV10 single point with independent-particle optics (10 atoms, 6×6×6 k-mesh, 124 bands, k·p interpolation between the k-points): 56 s on 4 vCPUs (AMD EPYC)."]}}